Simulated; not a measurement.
{"formula": "C13H13ClN2O2", "space_group": "P2_1", "property": "band gap", "method": {"name": "HSE06, without phonons or spin–orbit coupling, but for the values that name the coupling", "program": "dft", "known_error": "In our tests on crystals of molecules or rare-gas atoms, HSE06's gap was 2 to 4.6 eV narrower than our G₀W₀'s and 3.8 narrower than one measured band gap, though 0.3 above one edge of absorption."}, "notes": ["HSE06's band edges were sought on its k-mesh, at points where the ground state's bands lie at or near their edges, and where its own levels pointed to a narrower gap. So a place that symmetry doesn't fix is usually taken from those bands, and is only rough.", "Coordinates of k are in the reciprocal axes of the conventional cell."], "structure": {"cell": {"a": 7.743, "b": 6.848, "c": 11.066, "beta": 93.58}, "sites": [["C", "2a", 0.0505, 0, 0.1796], ["C", "2a", 0.0946, 0.8812, 0.0845], ["C", "2a", 0.0944, 0.9401, 0.2975], ["C", "2a", 0.1831, 0.7073, 0.1071], ["C", "2a", 0.1835, 0.7675, 0.3218], ["C", "2a", 0.2161, 0.9728, 0.7479], ["C", "2a", 0.2291, 0.6502, 0.2259], ["C", "2a", 0.2995, 0.1686, 0.7632], ["C", "2a", 0.3254, 0.4615, 0.2513], ["C", "2a", 0.3384, 0.2783, 0.6644], ["C", "2a", 0.3407, 0.2438, 0.8804], ["C", "2a", 0.4223, 0.4603, 0.6795], ["C", "2a", 0.4254, 0.4178, 0.8922], ["H", "2a", 0.0181, 0.6361, 0.8368], ["H", "2a", 0.0577, 0.9255, -0.0077], ["H", "2a", 0.0779, -0.0171, 0.7621], ["H", "2a", 0.2294, 0.9141, 0.6575], ["H", "2a", 0.2171, 0.613, 0.0338], ["H", "2a", 0.2172, 0.7229, 0.4141], ["H", "2a", 0.274, 0.8705, 0.8146], ["H", "2a", 0.3064, 0.2275, 0.5731], ["H", "2a", 0.3062, 0.1672, 0.9609], ["H", "2a", 0.4274, 0.5301, 0.5015], ["H", "2a", 0.4633, 0.4802, 0.9797], ["H", "2a", 0.4649, 0.1546, 0.1931], ["H", "2a", 0.4722, 0.2026, 0.3945], ["O", "2a", 0.3599, 0.3583, 0.1617], ["O", "2a", 0.3647, 0.4192, 0.3603], ["N", "2a", 0.4631, 0.573, 0.588], ["N", "2a", 0.4658, 0.522, 0.7941], ["Cl", "2a", 0.033, 0.0828, 0.4175]], "relaxed_in": "r²SCAN+rVV10", "starting_structure": "a measured one from the Crystallography Open Database"}, "values": {"band_gap_eV": 4.03, "gap_type": "indirect", "valence_top_at": "zone-boundary point k = (0, 0, 0.5)", "conduction_bottom_at": "zone-boundary point k = (0.5, 0, 0)", "least_direct_gap_eV": 4.09, "least_direct_gap_at": "near k = (0.33, 0, −0.33)", "band_gap_with_spin_orbit_eV": 4.03}, "ground_state": {"method": "r²SCAN+rVV10", "program": "dft", "energy_above_hull_meV_per_atom": 191, "band_gap_eV": 3.21, "magnetic_order": "none"}, "notes_on_the_results": {"notes": ["Spin–orbit coupling doesn't change the gap in r²SCAN on this structure, and so is taken not to change HSE06's."]}, "run_times": {"this_property": ["HSE06 single point with band energies (62 atoms, 12 k-points, bands at 7 k-points): 42 s on 16 vCPUs (AMD EPYC).", "r²SCAN single point, 2 runs (62 atoms): 8 s (18 k-points) and 23 s (72 k-points) on 16 vCPUs (AMD EPYC).", "r²SCAN single point with band energies, 2 runs (62 atoms, 18 k-points): 28 s (bands at 69 k-points) and 28 s (bands at 43 k-points) on 16 vCPUs (AMD EPYC).", "r²SCAN+SOC single point with band energies (62 atoms, 18 k-points, with a search for the band edges over many further k-points): 2.0 min on 16 vCPUs (AMD EPYC).", "Together these used 67 vCPU-minutes.", "Of these, the runs added for a study of the band edges with spin–orbit coupling (methods run: r²SCAN, r²SCAN+SOC) used 56 vCPU-minutes.", "A calculation may also rest on runs that weren't added for it."]}}